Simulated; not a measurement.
{"formula": "Hf3Mn4Si4", "space_group": "Immm", "property": "orbital make-up of the electronic states", "method": {"name": "r²SCAN, with Löwdin's projections of the states", "program": "our DFT code", "known_error": "In our tests on 61 crystals, our DFT code and VASP agreed within 0.05 eV on a centre and 1 point on a share nine times in ten, but another choice of orbitals often changes a share by 10 to 60% of itself, and typically moves a centre by 0.1 eV, or by 0.3 for an early metal's d and 0.7 for a metal's p."}, "notes": ["Our DFT code projects the states on free atoms' orbitals, made orthogonal by Löwdin's method, and our own script averages over energy, so counts and shares are approximate.", "A shell's centre is the mean energy of the middle 80% of its filled states, over all its element's atoms, and its marks are the means around their 10% and 90% points. Its count includes its share of the bonds, so a formally empty shell has one too.", "Energies are from the Fermi level, and states are counted down to −12 eV, or −17 for Hf 5d and Si 3p. A shell may have gaps between its marks, so its centre is a mean and needn't be a level. Weight in a distant band can pull a mark far out, and the centre too.", "Densities of states are of both spins, and are converged to about 5%, except beside narrow peaks and in dips. Those at the Fermi level are averaged over about 0.1 eV, so beside a steep edge they take in its tail.", "The rest of the states lies in shells that aren't named, such as most elements' outer s, or in no orbital, as between the atoms. Most metals' empty p shells aren't projected on, so their neighbours' counts and shares take in part of that weight.", "These states are calculated without spin–orbit coupling, which would split Hf 5d.", "The remaining notes are on the crystal's structure and ground state.", "r²SCAN can give a metal moments that are too large, or that the real one lacks, and can choose the wrong order."], "caution": "The crystal's structure or ground state is in some doubt; see the notes after the results.", "values": {"filled_shells": {"Hf 5d": {"electrons_per_atom": 3.2, "centre_eV": -2.66, "lower_mark_eV": -7.1, "upper_mark_eV": -0.6}, "Mn 3d": {"electrons_per_atom": 5.8, "centre_eV": -2.58, "lower_mark_eV": -4.5, "upper_mark_eV": -0.7}, "Si 3p": {"electrons_per_atom": 3.2, "centre_eV": -3.64, "lower_mark_eV": -6.1, "upper_mark_eV": -1.3}}, "states_at_the_fermi_level_per_eV_per_atom": 0.4, "mean_states_per_eV_per_atom_in_ranges_from_the_fermi_level": {"−1.5 to 0 eV": 0.63, "−0.3 to 0 eV": 0.58, "0 to 0.3 eV": 0.37, "0 to 1.5 eV": 0.66}, "shares_at_the_fermi_level_percent": {"Mn 3d": 58, "Hf 5d": 26, "Si 3p": 9, "the rest": 7}, "states_at_the_fermi_level_per_eV_per_atom_of_its_element": {"Hf 5d": 0.38, "Mn 3d": 0.64, "Si 3p": 0.099}}, "structure": {"cell": {"a": 3.814, "b": 6.714, "c": 12.969}, "sites": [["Hf", "2a", 0, 0, 0], ["Hf", "4j", 0.5, 0, 0.3763], ["Mn", "8l", 0, 0.3066, 0.3264], ["Si", "4h", 0, 0.1883, 0.5], ["Si", "4i", 0, 0, 0.22]], "relaxed_in": "r²SCAN", "starting_structure": "a calculated one from the Alexandria database"}, "ground_state": {"method": "r²SCAN", "program": "our DFT code", "energy_above_hull_meV_per_atom": 49, "magnetic_order": "antiferromagnetic"}, "notes_on_the_results": {"notes": ["Within 1.5 eV of the Fermi level the density of states, per eV and atom and averaged over about 0.1 eV, is highest (0.93) at +1.00 eV. Within 1.5 eV of the Fermi level it is lowest (0.36) at +0.10 eV.", "The remaining notes are on the crystal's structure and ground state.", "Against the structure on which the magnetic orders were first compared, the lowest one's relaxation strains the crystal by up to 2.7% and shifts atoms by up to 0.04 Å."]}, "run_times": {"this_property": ["Our DFT code, r²SCAN single point with density of states (22 atoms, 162 k-points, 850-point k-mesh for the density of states, spin-polarised): 90 s on 16 vCPUs (AMD EPYC)."]}}